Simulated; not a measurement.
{"formula": "TmWO4Cl", "space_group": "P-1", "property": "dielectric response", "method": {"name": "r²SCAN perturbation theory, at 0 K", "program": "our DFT code", "known_error": "In our tests against measurements, in r²SCAN, electronic permittivities under 5, in transition metals' compounds, were typically 10% off (4 crystals), and static ones under 20 were 4% off (85, mostly measured at room temperature); in oxides with 4f in the core, three electronic ones were within 7% and four static ones under 30 were 1 to 22% off."}, "notes": ["The indices and the reflectance, at normal incidence, hold well below the gap and above the vibrations, and the polarisability is by Clausius and Mossotti's relation. A single permittivity is a mean over directions, and the single index and the reflectance follow from the mean electronic permittivity. The principal indices are listed lowest first, and the birefringence is their spread.", "Tensors have x along a and y in the plane of a and b, and a Born tensor is that of the atom at its site's listed position, with a row for each direction of the field. An element's sites are numbered in the structure's order.", "The listed frequencies are harmonic, at Γ and transverse, with each degenerate set given once. Stability away from Γ wasn't calculated.", "The values leave out spin–orbit coupling.", "The remaining notes are on the crystal's structure and ground state.", "Tm is calculated as trivalent, with its 4f electrons held in the core, so their moment and levels are left out. Its PAW file is pslibrary's, regenerated with an added f projector that was set by agreement with VASP.", "Tm's empty 4f level may really lie below the conduction band, and narrow the gap.", "The gap in r²SCAN is usually too narrow, unless a real 4f level lies inside it.", "The ground state's values with spin–orbit coupling are our DFT code's without it, plus the changes that VASP finds in r²SCAN, since our DFT code can't add it with our PAW files that hold 4f electrons in the core."], "structure": {"cell": {"a": 5.904, "b": 6.513, "c": 6.859, "alpha": 73.71, "beta": 76.99, "gamma": 70.55}, "sites": [["Tm", "2i", 0.2419, 0.2024, 0.3687], ["W", "2i", 0.3817, 0.3553, 0.7646], ["O", "2i", 0.092, 0.5194, 0.6991], ["O", "2i", 0.3581, 0.2526, 0.0321], ["O", "2i", 0.4195, 0.4752, 0.3108], ["O", "2i", 0.4759, 0.1288, 0.631], ["Cl", "2i", -0.0005, 0.031, 0.7303]], "relaxed_in": "r²SCAN", "starting_structure": "a calculated one from the Materials Project"}, "values": {"static_permittivity": 8.34, "electronic_permittivity": 3.4, "ionic_permittivity": 4.95, "refractive_index": 1.84, "principal_refractive_indices": [1.809, 1.843, 1.875], "birefringence": 0.066, "reflectance_below_the_gap": 0.088, "electronic_polarisability_Å3_per_formula_unit": 12.5, "static_permittivity_tensor": [[8.72, 0.31, -0.4], [0.31, 8.24, -0.41], [-0.4, -0.41, 8.07]], "electronic_permittivity_tensor": [[3.4, 0.09, -0.04], [0.09, 3.34, -0.04], [-0.04, -0.04, 3.45]], "born_charges_e": [{"site": "Tm", "mean": 4.48, "tensor": [[4.47, 0.21, 0.07], [0.17, 4.52, -0.2], [-0.06, -0.1, 4.44]]}, {"site": "W", "mean": 4.41, "tensor": [[4.34, 0.02, -0.23], [0, 4.25, -0.11], [0.01, -0.09, 4.63]]}, {"site": "O1", "mean": -1.84, "tensor": [[-2.67, 1.38, -0.55], [1.34, -1.91, 0.49], [-0.49, 0.3, -0.94]]}, {"site": "O2", "mean": -1.85, "tensor": [[-0.72, 0, 0.15], [0.01, -0.78, 0.3], [0.13, 0.24, -4.05]]}, {"site": "O3", "mean": -1.86, "tensor": [[-2.61, -1.42, 0.64], [-1.28, -1.73, 0.51], [0.56, 0.39, -1.25]]}, {"site": "O4", "mean": -2.14, "tensor": [[-1.44, 0.1, -0.27], [0.12, -3.33, -1.0], [-0.42, -0.82, -1.66]]}, {"site": "Cl", "mean": -1.19, "tensor": [[-1.35, -0.29, 0.19], [-0.36, -1.02, 0.02], [0.27, 0.08, -1.18]]}], "infrared_active_frequencies_cm-1": [85, 121, 128, 153, 167, 183, 201, 226, 232, 270, 298, 330, 359, 423, 751, 843, 911, 995], "permittivity_that_each_adds": [0.25, 0.36, 0.57, 0.7, 0.5, 0.74, 0.45, 0.11, 0.05, 0.1, 0.09, 0.06, 0.03, 0.12, 0.32, 0.25, 0.22, 0.02], "other_optical_frequencies_cm-1": [59, 78, 87, 93, 101, 115, 148, 169, 201, 217, 226, 231, 299, 325, 343, 373, 413, 803, 840, 868, 1003], "highest_polar_longitudinal_frequency_cm-1": 1010}, "ground_state": {"method": "r²SCAN", "program": "our DFT code", "energy_above_hull_meV_per_atom": 0, "magnetic_order_without_4f_moments": "none"}, "notes_on_the_results": {"notes": ["Of the 4.95 that the ions add to the mean permittivity, 0.74 comes from the vibration at 183 cm⁻¹ (kinetic energy 39% Tm, 28% Cl and 24% O), 0.70 from that at 153 cm⁻¹ (49% Tm, 21% W, 18% Cl and 13% O) and 0.57 from that at 128 cm⁻¹ (34% Cl, 31% Tm, 19% W and 16% O). The lowest vibration that adds 0.1 or more is at 85 cm⁻¹ (65% Cl, 20% O and 14% W), and adds 0.25. The polar vibrations' mean frequency, weighted by what each adds and taken over inverse squares, is 164 cm⁻¹.", "The lowest optical vibration's kinetic energy is 41% Cl, 27% Tm, 20% O and 12% W, and the highest one's 100% O.", "The structure's symmetry forbids piezoelectricity."]}, "run_times": {"this_property": ["Our DFT code, r²SCAN DFPT Γ-point phonons, permittivity and Born charges with their ground state (14 atoms, 48 k-points, 4×4×4 k-mesh for the field's response in a reduced basis, 288-point k-mesh for the sum of the electric susceptibility): 7.3 min on 16 vCPUs (AMD EPYC)."]}}